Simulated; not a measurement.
{"formula": "Ce2BiCuS5", "space_group": "Pnma", "property": "a calculation that gave no result", "of": {"calculation": "relaxation and ground state"}, "method": {"name": "r²SCAN", "program": "dft"}, "structure": {"cell": {"a": 12.019, "b": 3.957, "c": 17.045}, "sites": [["Ce", "4c", 0.0383, 0.25, 0.1759], ["Ce", "4c", 0.376, 0.25, 0.0988], ["Bi", "4c", 0.3007, 0.25, 0.863], ["Cu", "4c", 0.4036, 0.25, 0.4969], ["S", "4c", 0.0117, 0.25, 0.7018], ["S", "4c", 0.0824, 0.25, 0.9227], ["S", "4c", 0.1051, 0.25, 0.4706], ["S", "4c", 0.2646, 0.25, 0.2635], ["S", "4c", 0.306, 0.25, 0.6113]], "relaxed_in": null, "starting_structure": "a calculated one from the Materials Project"}, "notes_on_the_results": {"notes": ["It was stopped before it finished."]}, "run_times": {"relaxation_and_ground_state": ["The learned potential PET-MAD, first guess at the structure, which DFT may not use (36 atoms): 13 s on 4 vCPUs (AMD EPYC).", "r²SCAN single point (36 atoms, 12 k-points, spin-polarised): 16 min on 4 vCPUs (Intel Xeon).", "r²SCAN single point, 47 runs (spin-polarised): from 2.4 min to 52 min (both of those: 36 atoms, 60 k-points, light settings) on 16 vCPUs (AMD EPYC), summing to 9.2 h.", "r²SCAN single point, 5 runs (72 atoms, 36 k-points, spin-polarised): from 60 min (light settings) to 3.3 h on 32 vCPUs, summing to 12 h.", "r²SCAN relaxation, 2 runs (36 atoms, spin-polarised): 22 min (60 k-points, 10 steps) and 23 min (108 k-points, 7 steps) on 16 vCPUs (AMD EPYC).", "r²SCAN relaxation (72 atoms, 12 k-points, spin-polarised, 9 steps): 4.2 h on 32 vCPUs (AMD EPYC).", "r²SCAN single point, 2 runs (light settings): 14 s (36 atoms, 60 k-points) and 6.4 min (72 atoms, 36 k-points, spin-polarised) on 16 vCPUs (AMD EPYC).", "r²SCAN relaxation, with its SCF unconverged, 2 runs (72 atoms, 12 k-points, spin-polarised): 16 to 18 min each on 16 vCPUs (AMD EPYC).", "r²SCAN single point, with its SCF unconverged, 5 runs (72 atoms, 36 k-points, spin-polarised): from 42 min to 78 min (both of those: light settings) on 16 vCPUs (AMD EPYC), summing to 4.6 h.", "r²SCAN relaxation, unfinished (72 atoms, 12 k-points, spin-polarised): 5.0 h on 32 vCPUs (AMD EPYC).", "r²SCAN relaxation, 2 runs (72 atoms, spin-polarised): 11 min (36 k-points, 2 steps) and 19 min (12 k-points, 8 steps) on 16 vCPUs (AMD EPYC).", "Together these used 945 vCPU-hours."]}}